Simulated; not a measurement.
{"formula": "LaRuGa5", "space_group": "P4/mmm", "property": "Mössbauer parameters", "of": {"nucleus": "99Ru"}, "method": {"name": "r²SCAN", "program": "dft", "known_error": "In our tests its isomer shifts missed 11 measured ones by 0.06 mm/s on average, of a range of 1.9."}, "notes": ["The parameters are for atoms at rest. Velocities are for the γ ray of 89.4 keV. The coupling is eQVzz, for the excited level's tabulated quadrupole moment Q of +231 mb (Stone, IAEA, INDC(NDS)-0833, 2021).", "The isomer shift is against Ru metal, from the density at the nucleus by a straight line that is fitted to the measured shifts of 11 sites. Four of those are complex ions, which we calculated in salts of our own choice. We haven't compared this nucleus's calculated couplings with measured ones."], "caution": "Some of these results are doubtful; see the notes after them.", "structure": {"cell": {"a": 4.398, "c": 7.064}, "sites": [["La", "1a", 0, 0, 0], ["Ru", "1b", 0, 0, 0.5], ["Ga", "1c", 0.5, 0.5, 0], ["Ga", "4i", 0, 0.5, 0.3155]], "relaxed_in": "r²SCAN", "starting_structure": "a calculated one from the Open Quantum Materials Database"}, "values": {"sites": {"Ru": {"isomer_shift_mm_per_s": -0.34, "quadrupole_coupling_mm_per_s": -0.04, "Vzz_1e21_V_per_m2": -0.53, "asymmetry": 0, "Vzz_axis": "along c"}}}, "ground_state": {"method": "r²SCAN", "program": "dft", "energy_above_hull_meV_per_atom": 100, "magnetic_order": "none"}, "notes_on_the_results": {"notes": ["At Ru, a coarser mesh of k-points changes the quadrupole coupling by 0.01 mm/s.", "By Löwdin's projections, Ru's d orbitals hold 7.55 electrons, and dxy + dx²−y² − (dxz + dyz)/2 − dz² is −0.01, with z along the axis of Vzz. These counts move charge from anions to cations, so they compare only between sites with like neighbours, and to about 0.03 electron. A positive imbalance makes Vzz more positive, but uneven p orbitals, which aren't counted, often outweigh it."]}, "run_times": {"this_property": ["r²SCAN single point with electric field gradients (7 atoms, 2,704 k-points): 10 s on 16 vCPUs (AMD EPYC).", "r²SCAN single point with electric field gradients (7 atoms, 1,400 k-points): 21 s on 4 vCPUs (AMD EPYC).", "r²SCAN single point (7 atoms, 640 k-points): 15 s on 4 vCPUs (AMD EPYC).", "Together these used 5.1 vCPU-minutes."]}}